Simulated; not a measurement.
{"formula": "C15H13FN2O3", "space_group": "P-1", "property": "orbital make-up of the electronic states", "method": {"name": "r²SCAN+rVV10, with Löwdin's projections of the states", "program": "our DFT code", "known_error": "In our tests on 61 crystals, our DFT code and VASP agreed within 0.05 eV on a centre and 1 point on a share nine times in ten, but another choice of orbitals often changes a share by 10 to 60% of itself, and typically moves a centre by 0.1 eV, or by 0.3 for an early metal's d and 0.7 for a metal's p."}, "notes": ["Our DFT code projects the states on free atoms' orbitals, made orthogonal by Löwdin's method, and our own script averages over energy, so counts and shares are approximate.", "A shell's centre is the mean energy of the middle 80% of its filled states, over all its element's atoms, and its marks are the means around their 10% and 90% points. Its count includes its share of the bonds, so a formally empty shell has one too.", "Energies are from the valence-band top, and states are counted down to −12 eV. A shell may have gaps between its marks, so its centre is a mean and needn't be a level. Weight in a distant band can pull a mark far out, and the centre too.", "The shares of the highest filled and the lowest empty state are means over any states that are degenerate with them. Those within 0.3 eV can differ, since a flatter band nearby can outweigh that state.", "The rest of the states lies in shells that aren't named, such as most elements' outer s, or in no orbital, as between the atoms.", "The remaining notes are on the crystal's structure and ground state.", "In a crystal of molecules, the gap in r²SCAN+rVV10 was typically 35 to 45% narrower than by G₀W₀ in our tests."], "caution": "Some of these results are doubtful; see the notes after them.", "structure": {"cell": {"a": 6.969, "b": 7.138, "c": 13.359, "alpha": 101, "beta": 96.38, "gamma": 107.74}, "sites": [["C", "2i", 0.0125, 0.3448, 0.2352], ["C", "2i", 0.0251, 0.9022, 0.2274], ["C", "2i", 0.0258, 0.4839, 0.327], ["C", "2i", 0.0405, 0.7792, 0.1376], ["C", "2i", 0.1403, 0.4444, 0.6632], ["C", "2i", 0.1588, 0.7277, 0.8426], ["C", "2i", 0.1966, 0.9915, 0.3051], ["C", "2i", 0.2179, 0.7372, 0.1225], ["C", "2i", 0.2185, 0.5499, 0.4033], ["C", "2i", 0.3126, 0.5181, 0.7414], ["C", "2i", 0.3252, 0.6602, 0.8312], ["C", "2i", 0.3794, 0.9556, 0.2922], ["C", "2i", 0.388, 0.8266, 0.2011], ["C", "2i", 0.435, 0.9553, 0.6268], ["C", "2i", 0.4852, 0.2656, 0.0873], ["H", "2i", 0.1179, 0.0732, 0.7625], ["H", "2i", 0.1436, 0.2963, 0.2267], ["H", "2i", 0.1337, 0.7714, 0.4949], ["H", "2i", 0.1632, 0.8364, 0.9126], ["H", "2i", 0.2259, 0.2297, 0.593], ["H", "2i", 0.1849, 0.0868, 0.3761], ["H", "2i", 0.2198, 0.6361, 0.0514], ["H", "2i", 0.3527, 0.1805, 0.1163], ["H", "2i", 0.4402, 0.4648, 0.7297], ["H", "2i", 0.4494, 0.3924, 0.0652], ["H", "2i", 0.4993, 0.833, 0.9822], ["H", "2i", 0.4981, 0.3092, 0.4334], ["H", "2i", 0.53, 0.7984, 0.1921], ["O", "2i", 0.1314, 0.3029, 0.5778], ["O", "2i", 0.2972, 0.0321, 0.6205], ["O", "2i", 0.3551, 0.4739, 0.3928], ["N", "2i", 0.2399, 0.7014, 0.4858], ["N", "2i", 0.4173, 0.7837, 0.5578], ["F", "2i", 0.1259, 0.3047, 0.9387]], "relaxed_in": "r²SCAN+rVV10", "starting_structure": "a measured one from the Crystallography Open Database"}, "values": {"filled_shells": {"C 2p": {"electrons_per_atom": 2.7, "centre_eV": -5.01, "lower_mark_eV": -9.6, "upper_mark_eV": -1.0}, "H 1s": {"electrons_per_atom": 0.6, "centre_eV": -6.14, "lower_mark_eV": -10.4, "upper_mark_eV": -3.2}, "O 2p": {"electrons_per_atom": 4.7, "centre_eV": -3.8, "lower_mark_eV": -8.2, "upper_mark_eV": -0.9}, "N 2p": {"electrons_per_atom": 3.6, "centre_eV": -6.44, "lower_mark_eV": -11.2, "upper_mark_eV": -0.4}, "F 2p": {"electrons_per_atom": 5.3, "centre_eV": -6.22, "lower_mark_eV": -9.4, "upper_mark_eV": -3.5}}, "shares_within_0.3_eV_of_the_valence_band_top_percent": {"C 2p": 50, "N 2p": 31, "O 2p": 17, "H 1s": 1, "F 2p": 1, "the rest": 1}, "shares_within_0.3_eV_of_the_conduction_band_bottom_percent": {"C 2p": 75, "O 2p": 13, "N 2p": 5, "H 1s": 2, "F 2p": 1, "the rest": 4}, "shares_of_the_highest_filled_state_percent": {"C 2p": 51, "N 2p": 32, "O 2p": 14, "F 2p": 2, "the rest": 1}, "shares_of_the_lowest_empty_state_percent": {"C 2p": 77, "O 2p": 12, "N 2p": 4, "F 2p": 2, "H 1s": 2, "the rest": 4}}, "ground_state": {"method": "r²SCAN+rVV10", "program": "our DFT code", "energy_above_hull_meV_per_atom": 235, "magnetic_order": "none"}, "notes_on_the_results": {"notes": ["What a shell has below the lowest energy that is counted, as in the 2s bands of N, O and F, is left out, so its count can be short. That limit may run through a band here, so the marks and centres of H 1s and N 2p may depend on it.", "The remaining notes are on the crystal's structure and ground state.", "Its volume ends 6% smaller than in the measured structure from which it began. The calculation leaves out thermal and zero-point expansion."]}, "run_times": {"this_property": ["Our DFT code, r²SCAN+rVV10 single point with density of states (68 atoms, 48 k-points, 405-point k-mesh for the density of states): 7.0 min on 16 vCPUs (Intel Xeon)."]}}